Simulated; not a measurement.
{"material": "amorphous B₆₃Si₂₀Ba₁₇ oxide", "nominal_atomic_percent": {"B": 25.05, "Ba": 6.76, "O": 60.24, "Si": 7.95}, "how_its_cells_were_made": "The learned potential PET-MAD-S 1.6 cooled 6 melts of about 101 atoms (starting temperature 3000 to 4200 K) at 82 to 120 K/ps, with its pressure corrected to DFT's, to 45% of their starting temperature, and then to 300 K in a few ps. VASP, in r²SCAN+rVV10 without spin, then relaxed each glass's atoms and volume at 0 K. Springs kept the hot anions from pairing. So fast a quench leaves more disorder than a real glass has, and the composition may really crystallise or unmix.", "cell": "Number 6 of 6. One cell's values scatter about the glass's.", "atoms_in_the_cell": {"B": 26, "Ba": 7, "O": 62, "Si": 8}, "structure": {"method": "A learned potential's quench, last relaxed in r²SCAN+rVV10 by our DFT code.", "cubic_cell_side_angstrom": 11.076, "positions_angstrom": {"B": [[8.53, 9.29, 1.12], [10.89, 2.69, 1.85], [6.78, 8.5, 2.72], [9.11, 6.1, 2.73], [2.87, 9.4, 5.43], [3.66, 1.32, 10.74], [2.53, 7.64, 3.76], [3.55, 6.06, 6.37], [6.68, 3.27, 8.44], [5.97, 4.17, 2.37], [5.03, 5.14, 4.58], [3.76, 1.35, 4.14], [8.72, 10.7, 6.38], [2.58, 2.16, 6.25], [4.49, 5.89, 8.61], [5.22, 9.43, 2.21], [0.23, 7.21, 2.72], [8.83, 8.68, 7.79], [10.22, 5.53, 7.08], [1.23, 7.0, 7.16], [6.03, 2.24, 3.66], [7.06, 1.9, 10.42], [5.5, 10.98, 9.63], [8.26, 4.18, 6.96], [1.27, 9.7, 6.96], [7.05, 6.43, 4.07]], "Ba": [[0.12, 0.38, 4.02], [11.02, 1.64, 7.97], [1.25, 4.83, 4.43], [6.05, 8.64, 6.48], [3.16, 8.94, 9.11], [3.72, 6.01, 1.1], [7.37, 6.52, 10.55]], "O": [[3.99, 5.07, 5.5], [1.53, 10.29, 1.75], [6.21, 2.31, 7.59], [9.77, 0.25, 10.27], [0.79, 5.89, 1.99], [3.71, 9.51, 6.45], [4.88, 6.53, 9.69], [10.09, 6.75, 3.39], [4.36, 6.56, 7.38], [3.21, 8.77, 4.24], [3.19, 6.54, 3.44], [2.93, 2.37, 7.61], [10.58, 4.73, 8.18], [2.76, 0.67, 3.46], [6.77, 3.1, 9.79], [7.96, 5.7, 3.38], [9.83, 0.28, 6.14], [6.08, 4.91, 1.3], [4.19, 10.16, 1.75], [5.54, 8.12, 1.87], [1.14, 7.68, 3.69], [1.55, 9.87, 5.58], [6.57, 2.22, 4.9], [1.16, 8.39, 7.4], [4.21, 0.22, 10.15], [6.17, 5.82, 4.96], [4.88, 1.55, 3.4], [8.14, 7.64, 8.2], [10.34, 1.44, 1.53], [11.05, 6.46, 6.58], [6.27, 9.85, 2.98], [0.27, 2.89, 3.06], [1.56, 6.38, 8.47], [11.04, 8.17, 1.68], [8.09, 1.96, 0.26], [8.58, 9.32, 6.56], [2.29, 6.51, 6.22], [7.31, 4.41, 7.93], [7.48, 0.3, 6.46], [0.03, 5.74, 10.51], [8.66, 10.61, 1.49], [1.33, 2.37, 5.84], [10.92, 3.61, 0.81], [9.81, 9.37, 8.51], [3.64, 1.79, 5.42], [3.72, 2.54, 10.14], [5.66, 9.91, 8.89], [2.46, 8.12, 0.47], [0.48, 9.45, 10.55], [7.94, 8.35, 1.87], [6.61, 2.96, 2.66], [6.53, 0.71, 10.12], [9.31, 5.63, 1.42], [8.97, 8.89, 10.94], [3.0, 1.23, 0.86], [4.16, 4.53, 8.54], [9.05, 5.17, 6.46], [6.9, 7.77, 3.95], [1.68, 3.91, 9.36], [8.47, 2.87, 6.54], [1.28, 10.69, 7.85], [4.97, 4.46, 3.4]], "Si": [[3.15, 3.34, 8.86], [2.92, 0.02, 1.95], [10.83, 5.22, 0.95], [7.16, 1.87, 6.33], [9.18, 0.82, 0.61], [10.06, 9.71, 10.03], [1.16, 8.91, 0.88], [0.73, 5.22, 9.16]]}}, "density": {"method": "The volume that VASP's r²SCAN+rVV10 gave after the learned potential's quench.", "known_error": "It was 4% from the measured density (root mean square) in 45 oxide glasses and dense films.", "g_per_cm3": 3.01}, "thermal_conductivity": {"method": "Calculated by the harmonic theory of Allen and Feldman, in r²SCAN+rVV10 without spin, by our plane-wave PAW DFT code. That relaxed the cell's atoms again at its volume, to 0.003 eV/Å, and found its force constants by perturbation theory, at 500 eV and Γ. They were interpolated to 4×4×4 wavevectors, with the long-ranged forces of the Born charges. A mode's diffusivity sums its couplings to the others by the heat flux, and we gave that sum's delta function a Gaussian's standard deviation of 1.7 meV, which is four spacings of the lower half of the modes. The modes have Bose–Einstein statistics, and the structure is frozen at every temperature. Anharmonicity, the long free paths of sound waves, any electrons' heat and a film's interfaces are left out.", "known_error": "It usually reads low, and it failed its check on films. For about 55 bulk oxide glasses at room temperature, it gave a median 0.8 of the measured value, and 0.65 to 1.1 for eight in ten. About a quarter of those were measured as diffusivities, which we multiplied by our own heat capacities. For 19 oxide and nitride films the median was 0.8 too, but that range was 0.5 to 1.6, and it predicted the changes between one laboratory's films no better than assuming none. In–Zn and In–Ga–Zn oxides read 0.45 to 0.75, and no oxide of Hf or Zr could be checked. Other temperatures are nearly unchecked, and the cold values can be much lower still, as Si₃N₄'s was at 100 K.", "at_300_k_w_per_m_k": 0.501, "along_x_y_and_z_at_300_k_w_per_m_k": [0.504, 0.489, 0.51], "by_temperature_w_per_m_k": {"100 K": 0.279, "150 K": 0.355, "200 K": 0.414, "250 K": 0.461, "300 K": 0.501, "400 K": 0.563, "500 K": 0.607, "600 K": 0.638}}, "dielectric_response": {"method": "Perturbation theory in r²SCAN+rVV10 by our DFT code, on a shifted 2×2×2 mesh, with the ions' part from the harmonic modes at Γ. One soft mode can dominate that part in a cell.", "known_error": "These weren't themselves checked against measurements. In 356 oxide cells both constants were a median 2% above those of a method in VASP, whose static constant erred by about 25% against measured oxides. That one was 1.6 to 1.8 times too high for five of nine films with much La or Zr, and only 0.4 to 0.6 of the four highest measured constants, those of Nb₂O₅, SrTa₂O₆, LaLuO₃ and a bismuth borate.", "electronic_dielectric_constant": 2.47, "static_dielectric_constant": 6.28, "mean_born_charges_e": {"B": 2.22, "Ba": 2.62, "O": -1.64, "Si": 3.25}}, "run_times": ["r²SCAN+rVV10 relaxation, perturbation theory with a field and Allen–Feldman sums in our DFT code (103 atoms): 461 s on 16 vCPUs (AMD EPYC)."]}